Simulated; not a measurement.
{"formula": "La3AgSiS7", "space_group": "P6_3", "property": "large polarons", "method": {"name": "r²SCAN, by Fröhlich's model and Feynman's solution of it, from the band masses, the Born charges and the vibrations at Γ", "program": "dft", "known_error": "In our tests on six simple semiconductors and halides, the electrons' coupling lay within 20% of the value that follows from measurements in five (listed by Devreese, arXiv:cond-mat/0004497) and was half of it in CuCl (whose measured phonon we took from memory), and holes, edges of d or f bands and compounds of Pb, Bi or Po weren't tested."}, "notes": ["Masses are in electron masses, at the polar phonons' energy from each band edge, and α is the Fröhlich coupling. The model leaves out short-range forces, which can trap a carrier whatever its α.", "Here k is in the reciprocal vectors of the cell that is given.", "The remaining notes are on the crystal's structure and ground state.", "r²SCAN puts Cu's and Ag's filled d levels too high, so such a compound's gap is typically 0.6 to 1.1 eV too narrow, and can close."], "values": {"electron_frohlich_coupling": 1.95, "electron_polaron_binding_meV": 65, "electron_polaron_mass_m_e": 1.7, "hole_frohlich_coupling": 2.26, "hole_polaron_binding_meV": 76, "hole_polaron_mass_m_e": 2.7, "mean_longitudinal_polar_phonon_meV": 33}, "structure": {"cell": {"a": 10.497, "c": 5.817}, "sites": [["Ag", "2a", 0, 0, 0], ["La", "6c", 0.121, 0.3596, 0.0363], ["Si", "2b", "1/3", "2/3", 0.6251], ["S", "2b", "1/3", "2/3", 0.2638], ["S", "6c", 0.0868, 0.2637, 0.5243], ["S", "6c", 0.1194, 0.5935, 0.7659]], "relaxed_in": "r²SCAN", "starting_structure": "a measured one from the Crystallography Open Database"}, "ground_state": {"method": "r²SCAN", "program": "dft", "energy_above_hull_meV_per_atom": 0, "magnetic_order": "none"}, "notes_on_the_results": {"notes": ["ε∞ is 6.49 and ε₀ is 15.2, and 1/ε∞ − 1/ε₀, as a mean over directions, is 0.0882. The longitudinal polar modes that screen most lie between 21 and 62 meV.", "Electrons, at K: the conductivity mass is 1.1, and α uses ⟨√m⟩² = 1.1. Summed over the polar modes, α is 1.95, and with a mean phonon of 33 meV the length √(ħ/2mω) is 10.1 Å. The polaron is bound by 65.3 meV, and its mass is 1.7.", "Holes, at a point near k = (0, 0, 0.19): the conductivity mass is 1.6, and α uses ⟨√m⟩² = 1.5. Summed over the polar modes, α is 2.26, and with a mean phonon of 33 meV the length √(ħ/2mω) is 8.8 Å. The polaron is bound by 76.3 meV, and its mass is 2.7. With the band's anisotropy, the coupling adds to the polaron's mass, to first order, as α = 2.52 would in a round band. By direction and band, the masses run from about 1.0 to 3.7 or more, so one mass stands for them only roughly.", "Each band within 0.12 eV of an edge is calculated out to 0.4 Å⁻¹ from it, and interpolated smoothly between the calculated directions. The conductivity mass is from the carriers' mean squared speed in those bands, by Boltzmann's weights. Their kT is set to two fifths of the phonons' energy, so that a parabolic band's current would be carried at that energy.", "For the coupling and the range of masses, a band is taken as a parabola in each direction, which understates α and the polaron's mass where it flattens further out. Where it doesn't reach the phonons' energy, the parabola is fitted where it comes nearest to that, and is rough. In the coupling, a split-off band counts by its Boltzmann factor at 300 K, or is left out if it's over 0.04 eV away and flat in some direction. A polaron's mass is the conductivity mass times the factor that Feynman's whole solution gives for the ellipsoid that best fits its band."]}, "run_times": {"this_property": ["r²SCAN DFPT Γ-point phonons, permittivity and Born charges with their ground state (24 atoms, 45 k-points, further k-points of its own for the field's response): 2.6 min on 16 vCPUs (AMD EPYC).", "r²SCAN single point with band energies, 2 runs (24 atoms, 36 k-points): 45 s (bands at 71 k-points) and 45 s (bands at 64 k-points) on 16 vCPUs (AMD EPYC).", "r²SCAN single point with band energies, 2 runs (24 atoms, 36 k-points, bands at 1 k-point): 28 to 37 s each on 4 vCPUs (AMD EPYC).", "Together these used 70 vCPU-minutes."]}}